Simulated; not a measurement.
{"molecule": "ReF6", "what": "How rhenium hexafluoride ionises, takes up an electron and breaks into ions, in the gas", "formula": "F6Re", "about": "Each species is calculated as one molecule in vacuum, in its lowest form found. Molecules are chosen to fill series, and some have never been made.", "series": ["The ions of MF6, in the gas", "The ions of ReFₙ, in the gas", "Ions by the loss of F from MF6, in the gas", "Ions by the loss of F from ReFₙ, in the gas"], "method": {"program": "PySCF 2.15.1, with density fitting. Our own code converges most of its orbitals, by direct minimisation, moves the atoms, and does some of its sums in a faster order.", "structures": "Relaxed in ωB97X-D3(BJ) and def2-TZVP (def2-SVP on C and H past 12 atoms), with core potentials beyond Kr, and with diffuse s and p functions for an anion. Differences of its forces gave the harmonic vibrations. Hirshfeld's charges and spins rest on spherical, spin-restricted Hartree–Fock atoms in their ground configurations, with fractional fillings.", "search": "A neutral's shapes, conformers and spins were searched with the learned potential OrbMol-v2, and then with DFT. Each ion was relaxed in its likely spins, first in def2-SVP, from the neutral's structure, from forms that the potential proposed and, with up to 8 atoms, from stretched and bent ones. It's the lowest form that any start reached, even if its bonds changed. Other isomers weren't searched for, and may lie lower.", "energies": "Differences of single points on those structures, with all electrons and scalar relativity (X2C), in x2c-TZVPPall with diffuse s, p and d functions (on H, x2c-TZVPall with a diffuse s). Each electronic state is the lowest found in ωB97X-D3(BJ), and the other methods start from it. Open shells are unrestricted, and so is a singlet where that was found to lower it. The main method is ωB97M-V, whose VV10 term is added after convergence, and B2GP-PLYP is a double hybrid. Each species has the spin that is lowest in ωB97M-V, unless all three other functionals put another lower. PBE0, and r²SCAN more so, tend to spread a hole or an extra electron too widely, which makes such ions too stable. An anion counts only if it holds its electron, in ωB97M-V and at its own structure, since the energy of one that doesn't depends on the basis.", "CCSD(T)": "On BHandHLYP's determinant of the same state, in x2c-QZVPPall with diffuse s to f functions (on H, x2c-TZVPPall with diffuse s and p). The empty orbitals are cut to the natural ones with fillings over about 10⁻⁴, and MP2 adds the rest. The valence is correlated, with the outer core of groups 1 to 12 and the filled d shell of groups 13 and 14. It isn't extrapolated to a complete basis.", "shared_terms": "Every method's value includes the same spin–orbit shift, from two-component X2C with Boettger's screening, in a split-valence basis, with 30% exact and 70% non-collinear Slater exchange, whose spin part is scaled where a transition metal's spin would otherwise change. In tests that scaling itself lowered a state by up to 0.14 eV (2% of an ionisation energy), and which states had it isn't recorded. The shift can also miss much of a degenerate level's lowering, which matters most in small radicals of heavy metals. Adiabatic values and thresholds are for 0 K, with the same unscaled zero-point energies. Vertical ones have none. An affinity is positive where the anion lies below the neutral.", "neutrals_whose_search_was_refined_in_PBE0-D3(BJ)_in_dft": ["ReF6", "ReF5"]}, "checks_against_measurements": ["On 24 measured vertical ionisation energies of transition metals' compounds (d⁰ and d¹⁰ halides and oxides, metallocenes and two carbonyls), ωB97M-V is off by a mean of 0.22 eV (2.3%), which passes the limit of 5% that was set beforehand, as do its trends. It had no case like this one, so this counts as unchecked.", "On 23 measured adiabatic ionisation energies of transition metals' compounds (small oxides, carbonyls, Cp compounds and three monofluorides), ωB97M-V is off by a mean of 0.22 eV (2.9%), which passes the limit of 5% that was set beforehand, as do its trends. It had no case like this one, so this counts as unchecked.", "On 36 measured adiabatic electron affinities of transition metals' compounds (mostly oxides and carbonyls, with only two halides), ωB97M-V is off by a mean of 0.20 eV (9.8%), which passes the limit of 12% that was set beforehand, as do its trends. It had no case like this one, so this counts as unchecked.", "On 14 measured vertical detachment energies (two thirds of them of metal halides' closed-shell anions), ωB97M-V is off by a mean of 0.13 eV (2.7%), but that is too few to judge. It gave no value for 1 more. Its mean signed error is -2.0%, and its largest is 0.22 eV. Its differences between related molecules are 17% off, and 5 of the 5 that are clearly not zero have the right sign. The other methods' mean errors are PBE0-D3(BJ) 11.1% on 14, r²SCAN-D4 15.0% on 14, B2GP-PLYP-D3(BJ) 5.4% on 14, CCSD(T) 1.2% on 14.", "On 16 measured thresholds of dissociative ionisation (of halomethanes, three hydrides and three carbonyls), ωB97M-V is off by a mean of 0.25 eV (2.1%), which passes the limit of 3% that was set beforehand, as do its trends. It had no case like this one, so this counts as unchecked.", "Vertical affinities and the other thresholds have no check of their own."], "check_of_the_search": "120 of these molecules, of up to 25 atoms, were drawn at random and calculated again from other starts, with twice the search. Of 63 main-group ones, 59 kept their ionisation energies and adiabatic affinity within 0.05 eV (about 0.5% of an ionisation energy), and in 1 a value changed by over 0.2 eV or only one search found the ion. Of 57 with a transition metal, 54 kept their ionisation energies and adiabatic affinity within 0.05 eV (about 0.5% of an ionisation energy), and in none a value changed by over 0.2 eV or only one search found the ion.", "check_in_a_second_code": "Psi4 1.11 repeated ωB97M-V's single points for 56 small molecules drawn at random, from its own first guess and with no search for the electronic state. Of 99 adiabatic ionisation energies and affinities, 88 agree within 0.02 eV (about 0.2% of an ionisation energy, or 1% of an affinity), and 9 differ by over 0.1 eV. In 8 of those Psi4's total energies are the higher, as they would be if it stopped in a higher state. The median difference is 0.3 meV. ", "doubts": ["Some of these results are doubtful; see the notes after them."], "ionisation": {"vertical_ionisation_energy": {"eV": {"ωB97M-V": 11.55, "PBE0-D3(BJ)": 11.28, "r²SCAN-D4": 10.7, "B2GP-PLYP-D3(BJ)": 10.95, "CCSD(T)": 11.22}, "agreement": "They agree on its sign, and span 0.85 eV (7% of ωB97M-V's).", "of_which_eV": {"spin–orbit": 0.19}}, "adiabatic_ionisation_energy": {"eV": {"ωB97M-V": 11.23, "PBE0-D3(BJ)": 10.98, "r²SCAN-D4": 10.57, "B2GP-PLYP-D3(BJ)": 10.85, "CCSD(T)": 11.07}, "agreement": "They agree on its sign, and span 0.66 eV (6% of ωB97M-V's).", "of_which_eV": {"zero-point": 0.08, "spin–orbit": 0.16}}, "the_ion's_relaxation_from_the_neutral's_structure_in_ωB97M-V_eV": -0.37, "the_orbital_that_is_emptied_in_ωB97M-V": {"percent_on": {"Re 5d": 57, "F 2p": 38, "beyond the free atoms' filled and partly filled shells": 4}, "rms_radius_Å": 1.4, "without_that_electron_it_is_a": "singlet"}}, "attachment": {"vertical_electron_affinity": {"eV": {"ωB97M-V": 4.09, "PBE0-D3(BJ)": 3.88, "r²SCAN-D4": 3.42, "B2GP-PLYP-D3(BJ)": 3.89, "CCSD(T)": 4.09}, "agreement": "They agree on its sign, and span 0.67 eV (16% of ωB97M-V's).", "of_which_eV": {"spin–orbit": 0.08}}, "adiabatic_electron_affinity": {"eV": {"ωB97M-V": 4.49, "PBE0-D3(BJ)": 4.21, "r²SCAN-D4": 3.84, "B2GP-PLYP-D3(BJ)": 4.29, "CCSD(T)": 4.51}, "agreement": "They agree on its sign, and span 0.67 eV (15% of ωB97M-V's).", "of_which_eV": {"zero-point": 0.01, "spin–orbit": 0.04}}, "anion's_vertical_detachment_energy": {"eV": {"ωB97M-V": 5.04, "PBE0-D3(BJ)": 4.77, "r²SCAN-D4": 4.24, "B2GP-PLYP-D3(BJ)": 4.73, "CCSD(T)": 4.96}, "agreement": "They agree on its sign, and span 0.80 eV (16% of ωB97M-V's).", "of_which_eV": {"spin–orbit": 0.06}}, "the_ion's_relaxation_from_the_neutral's_structure_in_ωB97M-V_eV": -0.42, "the_extra_electron's_orbital_in_the_relaxed_anion_in_ωB97M-V": {"percent_on": {"Re 5d": 63, "F 2p": 33, "beyond the free atoms' filled and partly filled shells": 4}, "rms_radius_Å": 1.4, "without_that_electron_it_is_a": "doublet"}}, "breaking": {"a_threshold_is": "The least energy that an electron has to bring, for two parts at rest in their lowest forms. An ion can appear later than that, since no barrier or rate of breaking is calculated, and attachment happens only at the molecule's resonances, which aren't calculated either. A negative threshold means that the step gives out energy. To break a bond into neutrals or an ion pair, an electron usually has to excite the molecule first, which can take several eV more than the energy given. Only the breaks that are listed were calculated, and another, such as one within a ligand or the loss of H2 or HX, may need less.", "breaks": [{"parts": [{"species": "ReF5", "name": "rhenium pentafluoride", "spins": {"ReF5": "triplet", "ReF5⁺": "doublet", "ReF5⁻": "quartet"}, "in_ωB97M-V_eV": {"adiabatic ionisation energy": 10.43, "adiabatic electron affinity": 3.36}}, {"species": "F", "name": "fluorine atom", "spins": {"F": "doublet", "F⁺": "triplet", "F⁻": "singlet"}, "in_ωB97M-V_eV": {"adiabatic ionisation energy": 17.43, "adiabatic electron affinity": 3.34}}], "thresholds": [{"bond dissociation energy at 0 K": "ReF6 → ReF5 + F", "eV": {"ωB97M-V": 3.83, "PBE0-D3(BJ)": 3.91, "r²SCAN-D4": 4.46, "B2GP-PLYP-D3(BJ)": 3.97, "CCSD(T)": 3.87}, "agreement": "They agree on its sign, and span 0.63 eV (16% of ωB97M-V's).", "of_which_eV": {"zero-point": -0.05, "spin–orbit": 0.08}}, {"dissociative ionisation": "e⁻ + ReF6 → ReF5⁺ + F + 2 e⁻", "eV": {"ωB97M-V": 14.27, "PBE0-D3(BJ)": 14.15, "r²SCAN-D4": 14.33, "B2GP-PLYP-D3(BJ)": 14.19, "CCSD(T)": 14.27}, "agreement": "They agree on its sign, and span 0.18 eV (1% of ωB97M-V's).", "of_which_eV": {"zero-point": -0.03, "spin–orbit": 0.03}, "dissociation_energy_of_ReF6⁺_into_these_in_ωB97M-V_eV": 3.04}, {"dissociative ionisation": "e⁻ + ReF6 → ReF5 + F⁺ + 2 e⁻", "eV": {"ωB97M-V": 21.26, "PBE0-D3(BJ)": 21.34, "r²SCAN-D4": 21.98, "B2GP-PLYP-D3(BJ)": 21.34, "CCSD(T)": 21.2}, "agreement": "They agree on its sign, and span 0.78 eV (4% of ωB97M-V's).", "of_which_eV": {"zero-point": -0.05, "spin–orbit": 0.08}, "dissociation_energy_of_ReF6⁺_into_these_in_ωB97M-V_eV": 10.03}, {"dissociative attachment": "e⁻ + ReF6 → ReF5⁻ + F", "eV": {"ωB97M-V": 0.47, "PBE0-D3(BJ)": 0.71, "r²SCAN-D4": 1.44, "B2GP-PLYP-D3(BJ)": 0.69, "CCSD(T)": 0.44}, "agreement": "They agree on its sign, and span 1.00 eV (213% of ωB97M-V's).", "of_which_eV": {"zero-point": -0.1, "spin–orbit": 0.11}, "dissociation_energy_of_ReF6⁻_into_these_in_ωB97M-V_eV": 4.95}, {"dissociative attachment": "e⁻ + ReF6 → ReF5 + F⁻", "eV": {"ωB97M-V": 0.5, "PBE0-D3(BJ)": 0.69, "r²SCAN-D4": 1.17, "B2GP-PLYP-D3(BJ)": 0.61, "CCSD(T)": 0.53}, "agreement": "They agree on its sign, and span 0.67 eV (134% of ωB97M-V's).", "of_which_eV": {"zero-point": -0.05, "spin–orbit": 0.08}, "dissociation_energy_of_ReF6⁻_into_these_in_ωB97M-V_eV": 4.98}, {"ion pair": "e⁻ + ReF6 → ReF5⁺ + F⁻ + e⁻", "eV": {"ωB97M-V": 10.93, "PBE0-D3(BJ)": 10.93, "r²SCAN-D4": 11.04, "B2GP-PLYP-D3(BJ)": 10.83, "CCSD(T)": 10.93}, "agreement": "They agree on its sign, and span 0.21 eV (2% of ωB97M-V's).", "of_which_eV": {"zero-point": -0.03, "spin–orbit": 0.03}}]}], "notes": ["In ωB97M-V the lowest dissociative ionisation here is e⁻ + ReF6 → ReF5⁺ + F + 2 e⁻, at 14.27 eV. It's the lowest in the other methods too.", "In ωB97M-V the lowest dissociative attachment here is e⁻ + ReF6 → ReF5⁻ + F, at 0.47 eV. Another is lower in PBE0-D3(BJ), r²SCAN-D4 and B2GP-PLYP-D3(BJ)."]}, "structures": [{"species": "ReF6", "spin": "doublet", "⟨S²⟩_in_ωB97M-V": 0.75, "in_ωB97X-D3(BJ)": {"parts": [{"part": "Re", "count": 1, "Hirshfeld_charge_e": 0.92, "Hirshfeld_spin": 0.72}, {"part": "F", "count": 4, "distances_Å": {"Re–F": 1.825}, "Hirshfeld_charge_e": -0.15, "Hirshfeld_spin": 0.04}, {"part": "F", "count": 2, "distances_Å": {"Re–F": 1.845}, "Hirshfeld_charge_e": -0.17, "Hirshfeld_spin": 0.07}], "angles_degrees": {"F–Re–F": [88, 90, 92, 180]}, "zero_point_energy_eV": 0.364, "harmonic_wavenumbers_cm⁻¹": "103 127 159 171 192 265 276 287 293 331 686 719 731 745 783", "atoms_Å": "Re 0.000 0.000 0.000; F -1.230 -1.302 -0.351; F 1.222 -0.860 -1.081; F 1.230 1.301 0.351; F -1.223 0.860 1.080; F 0.550 -1.003 1.418; F -0.550 1.004 -1.418"}}, {"species": "ReF6⁺", "spin": "singlet", "starts_relaxed": {"by the learned potential": 19, "by DFT": 5}, "in_ωB97X-D3(BJ)": {"parts": [{"part": "Re", "count": 1, "Hirshfeld_charge_e": 1.19}, {"part": "F", "count": 6, "distances_Å": {"Re–F": 1.783}, "Hirshfeld_charge_e": -0.03}], "angles_degrees": {"F–Re–F": [90, 180]}, "zero_point_energy_eV": 0.442, "harmonic_wavenumbers_cm⁻¹": "139 140 146 270 273 274 350 351 352 761 761 820 820 821 848", "atoms_Å": "Re 0.000 0.000 0.000; F 0.469 -1.684 0.353; F -1.577 -0.565 -0.610; F -0.468 1.684 -0.354; F 0.687 -0.151 -1.638; F 1.577 0.567 0.608; F -0.687 0.154 1.638"}}, {"species": "ReF6⁻", "spin": "triplet", "⟨S²⟩_in_ωB97M-V": 2.01, "spins_relaxed": ["singlet", "triplet"], "electronic_energies_of_other_low_spins_over_this_one_eV": {"singlet": {"ωB97M-V": 0.38, "PBE0-D3(BJ)": 0.39, "r²SCAN-D4": 0.35, "B2GP-PLYP-D3(BJ)": 0.4, "note": "This is a mixture of spins (⟨S²⟩ is 1.00 in ωB97M-V), so the pure singlet's gap may differ much. It's probably about twice as large."}}, "starts_relaxed": {"by the learned potential": 30, "by DFT": 11}, "in_ωB97X-D3(BJ)": {"parts": [{"part": "Re", "count": 1, "Hirshfeld_charge_e": 0.64, "Hirshfeld_spin": 1.54}, {"part": "F", "count": 4, "distances_Å": {"Re–F": 1.877}, "Hirshfeld_charge_e": -0.25, "Hirshfeld_spin": 0.06}, {"part": "F", "count": 2, "distances_Å": {"Re–F": 1.93}, "Hirshfeld_charge_e": -0.32, "Hirshfeld_spin": 0.12}], "angles_degrees": {"F–Re–F": [90, 180]}, "zero_point_energy_eV": 0.35, "harmonic_wavenumbers_cm⁻¹": "139 141 158 161 212 243 244 282 293 589 596 606 639 640 700", "atoms_Å": "Re 0.000 0.000 0.000; F 0.497 -1.770 0.380; F -1.702 -0.621 -0.666; F -0.498 1.769 -0.381; F 0.733 -0.165 -1.720; F 1.701 0.621 0.666; F -0.730 0.165 1.721"}}], "notes_on_the_results": {"doubts": ["CCSD(T) is unsure, since its triples move it by 0.93 eV for the vertical ionisation energy (and over 0.6 eV for the adiabatic ionisation energy, the anion's vertical detachment energy and 2 thresholds)."]}, "run_times": ["ωB97X-D3(BJ) relaxations of a neutral species, with its vibrations, and its single points in four functionals and with spin–orbit coupling, and its ions at that structure, its Hartree–Fock orbitals and its dipole in small fields, in PySCF, 2 runs (6 to 7 atoms): 1,117 to 1,444 s each on 8 vCPUs (AMD EPYC, Intel Xeon).", "CCSD(T) in a quadruple-zeta basis, in PySCF, 12 runs (6 to 7 atoms): 400 to 4,215 s each on 32 vCPUs (AMD EPYC).", "search over the ions' shapes, conformers and spins, with the learned potential OrbMol-v2, 2 runs (6 to 7 atoms): 24 to 35 s each on 4 vCPUs (AMD EPYC).", "ωB97X-D3(BJ) relaxations of a cation, with its vibrations, and its single points in four functionals and with spin–orbit coupling, in PySCF, 2 runs (6 to 7 atoms): 634 to 914 s each on 8 vCPUs (AMD EPYC).", "ωB97X-D3(BJ) relaxations of an anion, with its vibrations, and its single points in four functionals and with spin–orbit coupling, in PySCF, 2 runs (6 to 7 atoms): 1,344 to 2,117 s each on 8 vCPUs (AMD EPYC).", "ωB97X-D3(BJ) relaxations of a neutral species, with its vibrations, and its single points in four functionals and with spin–orbit coupling, and its ions at that structure, its Hartree–Fock orbitals and its dipole in small fields, in PySCF (1 atoms): 14 s on 4 vCPUs (AMD EPYC).", "CCSD(T) in a quadruple-zeta basis, in PySCF, 3 runs (1 atoms): 7 to 8 s each on 4 vCPUs (AMD EPYC).", "ωB97X-D3(BJ) relaxations of a cation, with its vibrations, and its single points in four functionals and with spin–orbit coupling, in PySCF (1 atoms): 10 s on 4 vCPUs (AMD EPYC).", "ωB97X-D3(BJ) relaxations of an anion, with its vibrations, and its single points in four functionals and with spin–orbit coupling, in PySCF (1 atoms): 13 s on 4 vCPUs (AMD EPYC)."]}